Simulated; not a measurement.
{"formula": "Sr3Fe2O5", "space_group": "Cmmm", "property": "orbital make-up of the electronic states", "method": {"name": "r²SCAN+U (U = 2.5 eV on Fe), with Löwdin's projections of the states", "program": "our DFT code", "known_error": "In our tests on eleven compounds of Cr to Ni, VASP's U, which acts on other orbitals than our DFT code's, gave the d states 1 to 9 points more of the valence edge, in one made the lowest empty state another band's, and moved the d states' centre up by up to 0.4 eV and the anion's p down by up to 0.6 in the five where those were compared, while another choice of orbitals often changes a share by 10 to 60% of itself."}, "notes": ["Our DFT code projects the states on free atoms' orbitals, made orthogonal by Löwdin's method, and our own script averages over energy, so counts and shares are approximate.", "A shell's centre is the mean energy of the middle 80% of its filled states, over all its element's atoms, and its marks are the means around their 10% and 90% points. Its count includes its share of the bonds, so a formally empty shell has one too.", "What a shell has below the lowest energy that is counted, as in the 2s bands of N, O and F, is left out, so its count can be short.", "Energies are from the valence-band top, and states are counted down to −12 eV. A shell may have gaps between its marks, so its centre is a mean and needn't be a level. Weight in a distant band can pull a mark far out, and the centre too.", "The U lowers the filled states of the shell that it acts on and raises the empty ones, so these figures depend on its size.", "The shares of the highest filled and the lowest empty state are means over any states that are degenerate with them. Those within 0.3 eV can differ, since a flatter band nearby can outweigh that state.", "The rest of the states lies in shells that aren't named, such as most elements' outer s, or in no orbital, as between the atoms. Most metals' empty p shells aren't projected on, so their neighbours' counts and shares take in part of that weight.", "The empty d shell of Sr is projected on for the shares, and not for the counts.", "The d shell of Sr is wide enough to take in part of the neighbours' states, so its weight in the filled states can be too high.", "The remaining notes are on the crystal's structure and ground state.", "A real form can lie above another if it is made at high pressure or temperature. DFT can also misrank two forms, as r²SCAN puts rutile above anatase, and hcp Co above bcc.", "In our tests on oxides, the gap in r²SCAN with a U missed measured ones by 0.5 eV on average, and was about as often too wide as too narrow.", "r²SCAN+U can choose the wrong magnetic order, or give one to a crystal that really has none."], "caution": "The crystal's structure or ground state is in some doubt; see the notes after the results.", "structure": {"cell": {"a": 4.047, "b": 20.872, "c": 3.361}, "sites": [["Sr", "2a", 0, 0, 0], ["Sr", "4i", 0, 0.1878, 0], ["Fe", "4j", 0, 0.4035, 0.5], ["O", "2c", 0.5, 0, 0.5], ["O", "4j", 0, 0.0958, 0.5], ["O", "4j", 0, 0.3083, 0.5]], "relaxed_in": "r²SCAN+U (U = 2.5 eV on Fe)", "starting_structure": "a calculated one from the Materials Project"}, "values": {"filled_shells": {"Fe 3d": {"electrons_per_atom": 6.1, "centre_eV": -4.03, "lower_mark_eV": -5.8, "upper_mark_eV": -0.8}, "O 2p": {"electrons_per_atom": 5.3, "centre_eV": -2.73, "lower_mark_eV": -5.0, "upper_mark_eV": -1.3}}, "shares_within_0.3_eV_of_the_valence_band_top_percent": {"O 2p": 60, "Fe 3d": 32, "Sr 4d": 1, "the rest": 6}, "shares_within_0.3_eV_of_the_conduction_band_bottom_percent": {"Sr 4d": 78, "Fe 3d": 5, "O 2p": 3, "the rest": 13}, "shares_of_the_highest_filled_state_percent": {"O 2p": 65, "Fe 3d": 30, "Sr 4d": 1, "the rest": 5}, "shares_of_the_lowest_empty_state_percent": {"Sr 4d": 83, "O 2p": 2, "Fe 3d": 2, "the rest": 13}}, "ground_state": {"method": "r²SCAN+U", "program": "our DFT code", "energy_above_hull_meV_per_atom": 88, "magnetic_order": "antiferromagnetic"}, "notes_on_the_results": {"notes": ["The remaining notes are on the crystal's structure and ground state.", "Another structure of this formula, one from the Materials Project in space group Immm, lies 73 meV per atom below the crystal.", "The lowest calculated mixture of competing phases rests on the fitted energy of Fe, with which that metal's compounds are usually off by 0.1 eV for each of its atoms, and seldom by over 0.3. Alloys and other metal-rich compounds of Fe are left out in r²SCAN+U, and one of them might lower the mixture.", "The electrons with a U may settle in several states, and this is the lowest that a search found in this cell."]}, "run_times": {"this_property": ["Our DFT code, r²SCAN+U single point with density of states, 2 runs (20 atoms, 75 k-points, 726-point k-mesh for the density of states, spin-polarised): 52 to 54 s each on 16 vCPUs (AMD EPYC).", "Of these, the runs added for the analysis of the shells (methods run: r²SCAN+U) used 14 vCPU-minutes.", "Of these, the runs added for the analysis of the band edges (methods run: r²SCAN+U) used 14 vCPU-minutes.", "A calculation may also rest on runs that weren't added for it."]}}